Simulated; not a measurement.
{"formula": "SrCaMnF6", "space_group": "P312", "property": "lattice thermal conductivity", "of": {"temperature_K": 300}, "method": {"name": "harmonic phonons by finite displacements in r²SCAN+U", "program": "Our DFT code for the forces and phonopy 4.13 for the interpolation, with our own scripts for the force constants and sums", "known_error": "In our tests of r²SCAN, 11 of 136 crystals with a measured structure had an imaginary mode, and in 7 crystals whose lowest mode was at 20i to 73i cm⁻¹, VASP's lay within 9 cm⁻¹ of it."}, "notes": ["The remaining notes are on the crystal's structure and ground state.", "In our tests on five chlorides and bromides, the gap in r²SCAN with a U was up to 1.5 eV too narrow. We have tested no fluoride, whose gap may be several eV too narrow.", "r²SCAN+U can choose the wrong magnetic order, or give one to a crystal that really has none."], "caution": "Some of these results are doubtful; see the notes after them.", "values": {"conductivity_W_per_m_K": null}, "structure": {"cell": {"a": 5.825, "c": 4.772}, "sites": [["Sr", "1a", 0, 0, 0], ["Ca", "1d", "1/3", "2/3", 0.5], ["Mn", "1e", "2/3", "1/3", 0], ["F", "6l", 0.3672, 0.0116, 0.7609]], "relaxed_in": "r²SCAN+U (U = 1.7 eV on Mn)", "starting_structure": "a calculated one from the Alexandria database"}, "ground_state": {"method": "r²SCAN+U", "program": "our DFT code", "energy_above_hull_meV_per_atom": 119, "magnetic_order": "ferromagnetic", "kind_of_order_is_decided_in_this_method": false}, "notes_on_the_results": {"notes": ["No conductivity was calculated, since the Boltzmann equation needs every phonon to be real.", "There are imaginary modes at 1 of the 6 wavevectors that were calculated. The lowest calculated mode is 49i cm⁻¹ at Γ. It has 43% of its kinetic energy on Sr, 41% on F and 16% on Mn. Sr moves furthest. So the crystal would distort at 0 K, unless zero-point motion prevents it. Heat can make such a structure stable, which harmonic phonons can't show.", "The remaining notes are on the crystal's structure and ground state.", "The magnetic order is undecided, since the lowest states are too close to rank with confidence.", "The gap depends on the order: in r²SCAN+U and on the same k-points, another state, with opposed spins and no net moment, has a gap that is 0.24 eV wider."]}, "run_times": {"this_property": ["Our DFT code, r²SCAN+U single point (9 atoms, 128 k-points, spin-polarised): 23 s on 4 vCPUs (Intel Xeon).", "Our DFT code, r²SCAN+U single point, 65 runs (spin-polarised): from 9 s (9 atoms, 128 k-points) to 2.4 min (36 atoms, 32 k-points) on 16 vCPUs, summing to 42 min.", "Our DFT code, PBEsol+U single point, 2 runs (9 atoms, spin-polarised): 5 s (80 k-points) and 17 s (324 k-points) on 4 vCPUs.", "Our DFT code, PBEsol+U relaxation (9 atoms, 80 k-points, spin-polarised, 5 steps): 13 s on 4 vCPUs (Intel Xeon).", "Our DFT code, PBEsol+U single point with band energies, 3 runs (9 atoms, 324 k-points, spin-polarised): from 29 s (bands at 21 k-points) to 36 s (bands at 75 k-points) on 4 vCPUs (Intel Xeon), summing to 1.7 min.", "Our DFT code, PBEsol+U DFPT permittivity and Born charges with their ground state (9 atoms, 80 k-points, further k-points of its own for the field's response, spin-polarised): 19 s on 16 vCPUs (AMD EPYC).", "phonopy, phonon spectrum and thermal properties from given force constants (9 atoms): 3 s on 4 vCPUs (AMD EPYC).", "phonopy, phonon density of states from given force constants (9 atoms): 2 s on 4 vCPUs (AMD EPYC).", "Together these used 12 vCPU-hours."]}}